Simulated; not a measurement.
{"formula": "In3GaN4", "space_group": "Cm", "property": "thermal expansion", "method": {"name": "the quasi-harmonic approximation to first order (Grüneisen's relation), by finite displacements in r²SCAN", "program": "The DFT code for the forces and stresses, with our own scripts for the phonons and their sums", "known_error": "In our test of r²SCAN on 31 insulators without moments, mostly simple and all bonded in three dimensions, the mean coefficient near 300 K was typically 9% from the measured one, and nine in ten were within 20%, while the seven whose axes were compared, all uniaxial, were typically 1 × 10⁻⁶/K off along an axis and 4 at worst, which a crystal that expands more may exceed."}, "notes": ["The phonons are frozen waves at 6 special wavevectors, in supercells of up to 32 atoms, with the crystal pulled and pushed by up to 0.8%.", "The modes and the stiffness are kept as at 0 K, so above 300 K a real crystal's coefficient usually rises further than these do.", "The full quasi-harmonic approximation, which lets the crystal soften as it swells and here, as a simplification, takes each frequency as a straight line in the strain, tends to overshoot in insulators.", "The listed modes are at the volume of 0 K, and their Grüneisen parameters are for pressure from all sides. A single mode's is less sure than a group's, above all at a low frequency.", "Left out are defects, melting and other changes of phase, and any anharmonicity beyond the modes' shift with strain.", "A mean coefficient is over the directions, and at one temperature unless a range is named. The bulk moduli are Reuss's bound. Those at 0 and 300 K are the static lattice's at those temperatures' volumes, so they have only the softening that comes from swelling. The modes are grouped by frequency, and their Grüneisen parameters are weighted by heat capacity. Those, the thermal pressures and any compliances are at the volume of 0 K with zero-point motion, and the mean coefficient is the thermal pressure over three times the modulus there.", "Wavevectors q are in the reciprocal axes of the conventional cell."], "caution": "Some of these results are doubtful; see the notes after them.", "values": {"mean_linear_expansion_at_300_K_1e-6_per_K": 4.2, "expansion_by_axis_at_300_K_1e-6_per_K": {"a": 3.9, "b": 4.8, "c": 4.3}, "principal_expansions_at_300_K_1e-6_per_K": [3.5, 4.4, 4.8], "mean_linear_expansion_by_temperature_1e-6_per_K": {"100 K": null, "200 K": 2.8, "300 K": 4.2, "400 K": 5.0, "500 K": 5.4, "700 K": 5.8, "1000 K": 6.1, "1300 K": 6.2}, "mean_linear_expansion_from_300_to_1000_K_1e-6_per_K": 5.6, "fully_quasi_harmonic_expansion_at_300_K_1e-6_per_K": 4.3, "mean_gruneisen_parameter_at_300_K": 0.85, "mean_frequency_by_half_of_the_modes_cm-1": {"lower": 153, "upper": 544}, "gruneisen_parameter_by_half_of_the_modes": {"lower": 0.5, "upper": 1.5}, "part_of_mean_expansion_by_half_of_the_modes_1e-6_per_K": {"lower": 1.4, "upper": 2.8}, "thermal_pressure_at_300_K_MPa_per_K": 1.9, "zero_point_swelling_percent_of_volume": 0.62, "volume_at_300_K_Å3_per_atom": 14.59, "density_at_300_K_g_per_cm3": 6.69, "static_bulk_modulus_GPa": 150, "bulk_modulus_at_0_K_GPa": 146, "bulk_modulus_at_300_K_GPa": 145, "heat_capacity_at_constant_pressure_at_300_K_J_per_K_mol_atoms": 19.2, "specific_heat_at_300_K_J_per_g_K": 0.327, "calculated_wavevectors": [{"at": "q = (1, 0, 0)", "percent_of_zone": 12.5, "modes_as_cm-1_and_gruneisen_parameter": [[66, -0.8], [68, -0.6], [75, -0.5], [80, -0.3], [92, -1.0], [125, 0.5], [146, 0.2], [157, 0.9], [168, 1.1], [193, 1.02], [226, 1.02], [243, 1.26], [422, 2.37], [462, 1.72], [490, 1.54], [491, 1.43], [505, 1.42], [514, 1.45], [546, 1.37], [568, 1.49], [574, 1.36], [596, 1.36], [614, 1.26], [637, 1.29]]}, {"at": "q = (1, 0, 1/2)", "percent_of_zone": 12.5, "modes_as_cm-1_and_gruneisen_parameter": [[76, -0.8], [78, -0.4], [83, -0.5], [91, -0.2], [103, -0.3], [140, 0.4], [141, 0.7], [150, 0.7], [167, 1.1], [194, 1.1], [215, 1.12], [234, 1.27], [428, 2.36], [482, 1.65], [491, 1.4], [499, 1.49], [517, 1.42], [518, 1.43], [538, 1.36], [563, 1.52], [584, 1.39], [602, 1.3], [609, 1.28], [641, 1.27]]}, {"at": "q = (3/4, 1/4, 0)", "percent_of_zone": 25.0, "modes_as_cm-1_and_gruneisen_parameter": [[91, -0.1], [93, 0.1], [112, 0.2], [124, 0.4], [130, 0.4], [141, 0.3], [155, 0.5], [163, 0.9], [187, 1.19], [208, 1.14], [224, 1.2], [230, 1.25], [469, 1.81], [477, 1.77], [501, 1.49], [512, 1.5], [530, 1.47], [539, 1.39], [552, 1.5], [569, 1.44], [582, 1.36], [603, 1.3], [605, 1.26], [619, 1.29]]}, {"at": "q = (3/4, 1/4, −1/2)", "percent_of_zone": 25.0, "modes_as_cm-1_and_gruneisen_parameter": [[89, -0.3], [99, -0.1], [103, 0.0], [111, 0.1], [128, 0.2], [132, 0.2], [148, 0.5], [165, 0.6], [197, 1.18], [216, 1.12], [225, 1.22], [234, 1.29], [457, 2.03], [486, 1.54], [491, 1.63], [506, 1.51], [528, 1.4], [544, 1.5], [548, 1.39], [564, 1.46], [583, 1.43], [600, 1.31], [608, 1.23], [622, 1.27]]}, {"at": "q = (1/2, 1/2, 0)", "percent_of_zone": 12.5, "modes_as_cm-1_and_gruneisen_parameter": [[97, -0.5], [106, 0.0], [128, 0.3], [132, 0.4], [139, 0.2], [153, 0.6], [158, 0.3], [175, 0.81], [216, 1.04], [225, 1.13], [233, 1.4], [241, 1.31], [487, 1.55], [490, 1.67], [505, 1.68], [511, 1.56], [535, 1.48], [550, 1.56], [559, 1.41], [578, 1.46], [583, 1.34], [586, 1.32], [601, 1.27], [615, 1.23]]}, {"at": "q = (1/2, 1/2, 1/2)", "percent_of_zone": 12.5, "modes_as_cm-1_and_gruneisen_parameter": [[88, -0.8], [102, -0.3], [108, -0.5], [113, -0.1], [122, -0.1], [134, 0.4], [149, 0.1], [174, 0.58], [224, 0.95], [239, 1.26], [252, 1.28], [258, 1.21], [472, 1.8], [480, 1.76], [497, 1.46], [511, 1.53], [525, 1.5], [536, 1.6], [553, 1.41], [568, 1.38], [574, 1.47], [591, 1.37], [611, 1.26], [616, 1.23]]}]}, "structure": {"cell": {"a": 12.681, "b": 3.449, "c": 5.992, "beta": 117.93}, "sites": [["In", "2a", 0, 0, 0], ["In", "2a", 0.2441, 0, 0.9068], ["In", "2a", 0.4888, 0, 0.4893], ["Ga", "2a", 0.7457, 0, 0.4176], ["N", "2a", 0.1947, 0, 0.2137], ["N", "2a", 0.4337, 0, 0.0975], ["N", "2a", 0.6827, 0, 0.6624], ["N", "2a", 0.9213, 0, 0.5933]], "relaxed_in": "r²SCAN", "starting_structure": "an ordered model of a disordered alloy, made by putting other elements into a structure from the Materials Project or the Crystallography Open Database and relaxing it with the learned potential PET-OMat"}, "ground_state": {"method": "r²SCAN", "program": "dft", "energy_above_hull_meV_per_atom": 47, "magnetic_order": "none"}, "notes_on_the_results": {"notes": ["As a check, a set that samples the zone more coarsely (one special wavevector, in a supercell of 32 atoms) gives a mean coefficient of 4.2 × 10⁻⁶/K and a mean Grüneisen parameter of 0.84. In one direction the two sets' coefficients differ by up to 0.8 × 10⁻⁶/K. Both sets were chosen by the learned potentials PET-OMAD and PET-MAD, which give 4.5 and 3.8 × 10⁻⁶/K for the mean coefficient, on structures that the potentials relaxed and DFT didn't.", "At 100 K these wavevectors give a mean coefficient of 0.9 × 10⁻⁶/K, which may be far off and isn't counted as a result, since they stand poorly for the lowest modes.", "In the coarser set of wavevectors, the Grüneisen parameters of the groups of modes differ by up to 0.01, and their mean frequencies by up to 2%.", "Modes with a negative Grüneisen parameter cancel 6% of what the rest adds to the mean coefficient. In the coarser set that share is 6%.", "In so low a symmetry the expansion's principal directions needn't be the cell's axes. That of the lowest coefficient lies at 45° to a, 90° to b and 73° to c, and that of the highest at 90° to a, 0° to b and 90° to c. At the rate that holds at 300 K, β changes by +0.04° for each 1000 K.", "In DFT the crystal has no imaginary mode at the wavevectors that were calculated for these numbers, near the volume that zero-point motion gives it. It is stable throughout the zone in the learned potentials PET-OMAD, PET-MAD and PET-OMat, on structures that the potentials relaxed and DFT didn't.", "A separate calculation of its harmonic spectrum, by frozen waves, found no imaginary mode at its own wavevectors.", "The remaining notes are on the crystal's structure and ground state.", "Another structure of this formula, one from the Materials Project in space group P6_3mc, lies 26 meV per atom below the crystal.", "In r²SCAN, a gap as narrow as this crystal's is often half the real one, or less."]}, "run_times": {"this_property": ["The learned potential PET-OMAD, relaxation, and quasi-harmonic phonons in supercells (8-atom unit cell): 58 s on 4 vCPUs (AMD EPYC).", "The learned potential PET-MAD, relaxation, and quasi-harmonic phonons in supercells (8-atom unit cell): 93 s on 4 vCPUs (Intel Xeon).", "The learned potential PET-OMat, relaxation, and quasi-harmonic phonons in supercells (8-atom unit cell): 70 s on 4 vCPUs (AMD EPYC).", "r²SCAN single point, 60 runs (8 atoms, 480 k-points): 20 to 39 s each on 4 vCPUs (AMD EPYC), summing to 29 min.", "r²SCAN single point, 1232 runs: from 16 s (16 atoms, 224 k-points) to 91 s (32 atoms, 140 k-points) on 16 vCPUs (AMD EPYC), summing to 13 h.", "Together these used 208 vCPU-hours."]}}